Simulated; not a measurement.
{"formula": "RhIrAl2", "space_group": "P4/mmm", "property": "electric field gradients and quadrupole couplings", "method": {"name": "r²SCAN", "program": "dft", "known_error": "These runs use's own PAW data, which differ from the ground state's."}, "notes": ["The gradients are for atoms at rest. Vzz is the tensor's principal value of largest size. A coupling is the size of eQVzz/h, for the isotope's tabulated quadrupole moment Q (Stone, IAEA, INDC(NDS)-0833, 2021).", "Spin–orbit coupling is left out, which can move the gradients at and beside Ir. In our tests it moved some heavy elements' by next to nothing, and Bi's in Bi₂Se₃ by over half."], "caution": "Some of these results are doubtful; see the notes after them.", "values": {"sites": {"Rh": {"Vzz_1e21_V_per_m2": 0.87, "asymmetry": 0.0}, "Ir": {"Vzz_1e21_V_per_m2": -2.01, "asymmetry": 0.0, "Vzz_axis": "along c", "isotope": "191Ir", "quadrupole_coupling_size_MHz": 39.6, "highest_NQR_line_MHz": 19.8}, "Al": {"Vzz_1e21_V_per_m2": -0.02}}}, "structure": {"cell": {"a": 2.983, "c": 5.978}, "sites": [["Rh", "1a", 0, 0, 0], ["Ir", "1b", 0, 0, 0.5], ["Al", "2h", 0.5, 0.5, 0.2473]], "relaxed_in": "r²SCAN", "starting_structure": "a calculated one from the Open Quantum Materials Database"}, "ground_state": {"method": "r²SCAN", "program": "dft", "energy_above_hull_meV_per_atom": 0, "magnetic_order": "none"}, "notes_on_the_results": {"notes": ["By Löwdin's projections in the DFT code, Ir's d orbitals hold 8.19 electrons, and dxy + dx²−y² − (dxz + dyz)/2 − dz² is −0.05, with z along the axis of Vzz. These counts move charge from anions to cations, so they compare only between sites with like neighbours, and to about 0.03 electron. A positive imbalance makes Vzz more positive, but uneven p orbitals, which aren't counted, often outweigh it.", "The gradient at Ir is less sure than the known error says.", "At Rh and Al, a coarser mesh of k-points may change the gradient by up to a quarter, or by 0.04 × 10²¹ V/m² where it is small.", "At Al the asymmetry comes out as 0.00, and 27Al's coupling and highest NQR line as 0.071 and 0.021 MHz. Only Vzz is given as a value, and it shows only that the gradient is near zero, since in a metal so small a one may be mostly the k-mesh's noise."]}, "run_times": {"this_property": ["r²SCAN single point with electric field gradients (4 atoms, 18,772 k-points): 63 s on 4 vCPUs (Intel Xeon).", "r²SCAN single point with electric field gradients on a coarser k-mesh as a check (4 atoms, 7,200 k-points): 34 s on 4 vCPUs (Intel Xeon).", "r²SCAN single point (4 atoms, 3,872 k-points): 19 s on 4 vCPUs (Intel Xeon).", "Together these used 7.7 vCPU-minutes."]}}